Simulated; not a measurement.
{"formula": "CoCr3(PO4)6", "space_group": "P1", "property": "band gap", "method": {"name": "HSE06, without phonons or spin–orbit coupling", "program": "dft", "known_error": "In our tests on 44 magnetic insulators of 3d metals, HSE06 missed the measured gap, mostly an edge of absorption, by 0.7 eV on average, and was usually too wide."}, "notes": ["The least direct gap is taken within one spin.", "HSE06's band edges were sought on its k-mesh, at points where the ground state's bands lie at or near their edges, and where its own levels pointed to a narrower gap. So a place that symmetry doesn't fix is usually taken from those bands, and is only rough.", "HSE06 can hold up moments and open a false gap in a compound that is really a metal, as many with one d electron or a mixed valence are.", "Coordinates of k are in the reciprocal axes of the conventional cell.", "The remaining notes are on the crystal's structure and ground state.", "r²SCAN+U can choose the wrong magnetic order, or give one to a crystal that really has none.", "With a U, an order of the d orbitals can distort a crystal far more than it really does."], "caution": "The crystal's structure or ground state is in some doubt; see the notes after the results.", "structure": {"cell": {"a": 8.197, "b": 8.204, "c": 8.567, "alpha": 90.14, "beta": 118.36, "gamma": 119.88}, "sites": [["Co", "1a", 0, 0, 0], ["Cr", "1a", 0.0093, 0.5026, 0.51], ["Cr", "1a", 0.5593, 0.7746, 0.3453], ["Cr", "1a", 0.5721, 0.279, 0.8618], ["P", "1a", 0.0646, 0.8868, 0.6807], ["P", "1a", 0.0668, 0.667, 0.1789], ["P", "1a", 0.5027, 0.6069, 0.6816], ["P", "1a", 0.5063, 0.3911, 0.1766], ["P", "1a", 0.778, 0.1056, 0.1763], ["P", "1a", 0.7898, 0.1715, 0.6803], ["O", "1a", 0.0135, 0.8193, 0.1534], ["O", "1a", 0.0355, 0.8702, 0.8441], ["O", "1a", 0.1079, 0.6365, 0.3691], ["O", "1a", 0.1236, 0.738, 0.6648], ["O", "1a", 0.2578, 0.0908, 0.7107], ["O", "1a", 0.2755, 0.5256, 0.6616], ["O", "1a", 0.2867, 0.7397, 0.1901], ["O", "1a", 0.3297, 0.1908, 0.1617], ["O", "1a", 0.4546, 0.5449, 0.1992], ["O", "1a", 0.473, 0.6314, 0.4953], ["O", "1a", 0.5288, 0.4071, 0.0098], ["O", "1a", 0.56, 0.4537, 0.7208], ["O", "1a", 0.596, 0.1256, 0.0206], ["O", "1a", 0.6181, 0.1513, 0.7197], ["O", "1a", 0.652, 0.9031, 0.1965], ["O", "1a", 0.655, 0.005, 0.4973], ["O", "1a", 0.6677, 0.8015, 0.8374], ["O", "1a", 0.7327, 0.4651, 0.3564], ["O", "1a", 0.8523, 0.8313, 0.4969], ["O", "1a", 0.8892, 0.4675, 0.0243], ["O", "1a", 0.9021, 0.3726, 0.6494], ["O", "1a", 0.9031, 0.2626, 0.3604], ["O", "1a", 0.9503, 0.1289, 0.1382], ["O", "1a", 0.9804, 0.1681, 0.8363]], "relaxed_in": "r²SCAN+U (U = 2.3 eV on Co and 1 eV on Cr)", "starting_structure": "a calculated one from the Alexandria database"}, "values": {"band_gap_eV": 0.22, "gap_type": "indirect", "valence_top_at": "zone-boundary point k = (0.5, −0.5, 0)", "conduction_bottom_at": "Γ", "least_direct_gap_eV": 0.33, "least_direct_gap_at": "near k = (−0.09, 0.13, 0.35)", "sizes_of_the_largest_moments_within_atomic_spheres_μB": {"Co": 3.04, "Cr": 1.68, "O": 0.22}}, "ground_state": {"method": "r²SCAN+U", "program": "dft", "energy_above_hull_meV_per_atom": 108, "band_gap_eV": 0.0, "magnetic_order": "ferromagnetic", "kind_of_order_is_decided_in_this_method": false}, "notes_on_the_results": {"notes": ["Both edges belong to the majority spin.", "The remaining notes are on the crystal's structure and ground state.", "The crystal's relaxation began in space group R3 with 34 atoms in the primitive cell, and didn't keep that symmetry.", "The crystal comes out as a metal with its U, which suits insulators: a U favours moments, and an order of charges or orbitals that would open a gap can be missed."]}, "run_times": {"this_property": ["HSE06 single point with band energies, 6 runs (34 atoms, 48 k-points, spin-polarised): from 3.6 min to 4.7 min (both of those: bands at 15 k-points) on 32 vCPUs (AMD EPYC), summing to 26 min.", "PBEsol+U single point, 8 runs (34 atoms, 8 k-points, spin-polarised): 18 to 43 s each on 4 vCPUs (AMD EPYC), summing to 4.5 min.", "PBEsol+U search for the lowest filling of the orbitals (34 atoms, 8 k-points, spin-polarised, light settings): 12 min on 4 vCPUs (AMD EPYC).", "Together these used 15 vCPU-hours."]}}